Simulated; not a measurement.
{"title": "Electromigration barriers: the Rh adatom on RhSi(001)", "crystal": {"formula": "RhSi", "structure": "MnP type", "space group": "Pnma (62)", "r²SCAN conventional cell's edges in Å, and its angles": [5.544, 3.09, 6.379, 90.0, 90.0, 90.0]}, "face": "An ideal cut, bare and relaxed, with no search for a reconstruction or segregation. It has Si outermost. Of this plane's 4 ideal cuts it's the lowest in r²SCAN, at the exact composition. Those cuts are all between whole layers. A face with only part of its top layer wasn't among them, and can be lower.", "method": "Plane-wave PAW DFT, in a periodic slab of 96 atoms, 8.6 Å thick, with its lowest layers held, about 15 Å of vacuum and a dipole correction, at the perfect crystal's lattice at 0 K, with no spin–orbit coupling or zero-point energy. The learned potential PET-MAD proposed the starting structures, and gives none of the values. Structures and vibrations are r²SCAN's, without spin, with 0.25 eV of Gaussian smearing and k-points about 0.25 Å⁻¹ apart. Energies are single points on an interpolated mesh that is twice as fine, extrapolated from 0.15 eV of smearing to none, each with a search for lower electronic and magnetic states at 0.25 Å⁻¹. PBEsol and RPBE take those structures, scaled to their own volumes of the crystal. The smooth cutoff's middle is 450 eV in r²SCAN and 360 eV in the others. In our usual cell, of 72 sites, the defect came too near its own image, so the whole search was repeated in this wider one. The runs below include every cell's, and our tests of size began from the usual cells. The chemical potentials come from a bulk cell of 96 sites. The vibrations of form 3, form 2, form 4, the saddle of hop 5, the saddle of hop 6, the saddle of hop 12, the saddle of hop 13 and the saddle of hop 15 were run separately, in 60 minutes on an H100, and aren't among its listed runs.", "lab_check": "This method missed its lab check. The main method differed from 11 measured barriers of a metal's own adatom, on faces of Al, Cu, Ir, Rh and W, by 22% on average (9 too high), and gave no value for 1 more. Our limit for passing is 20%. Vacancies, formation energies and compounds' faces are unchecked.", "our_tests": "In r²SCAN, on pure metals, larger slabs moved 47 defects' easiest barriers on average by 5% of their mean size (0.29 eV at most, and 8 by over 10%), their formation energies by 10% (0.22 eV, and 22), and 39 activation energies by 4% (0.28 eV, and 7). Denser k-points moved barriers and activation energies by under 1% on average, and δD's prefactor by up to twofold. Compounds' faces weren't tested so. A search can miss a lower form or route. ", "about": "As this defect travels it carries 1 Rh atom with it. A migration barrier is the highest saddle of the lowest route found on which the defect advances without end, over the lowest form that has the same atoms, which needn't lie on that route. How much it carries depends on its number too, so the activation energy adds its formation energy, with atoms taken from or given to the bulk. That is an effective energy at 300 °C, with the chemical potentials that the bulk's single defects set at the exact composition. δD is its number per area in equilibrium, with its vibrations' entropy, times its diffusion coefficient and an atom's volume, on a terrace with no steps or thermal expansion. Neither δD nor the activation energy is given where it forms for under 0.15 eV in this slab, since a face with so cheap a defect wouldn't stay as it was cut. Rates are from classical harmonic transition-state theory, with the forms in equilibrium with each other, and are poor for barriers under about 0.15 eV. All methods use r²SCAN's vibrations of all the free atoms, in which any mode under 0.7 THz counts as that, but for a saddle's unstable one. Diffusion is that of a walk on the listed hops. A hop with no prefactor of its own takes that of r²SCAN's limiting one, and a form with no vibrations of its own takes the entropy of r²SCAN's lowest. The walk's count of parallel paths can be threefold off. The temperatures stand for a working chip, an accelerated test and the hottest step in making its wiring, at zero pressure. The current's force isn't calculated here. Lengths are in Å, volumes in Å³, charges in e and moments in μB. Bader charges are rough, and are left out where the program found their basins unstable. In r²SCAN the Rh adatom on (001) rests at 0 K as Si vacancy, Si adatom and Rh adatom, which is 0.24 eV lower, and its barrier counts from there.", "search": {"about": "The potential tried the extra atom's hops, alone and in exchange with a neighbour. The defect could have at most two further misplaced atoms or empty sites, within about 5 Å, and no deeper than 1.6 Å. It sought no saddle over 7 eV. r²SCAN screened the likely hops by single points, and refined the lowest routes by climbing-image elastic bands.", "on the potential": {"forms": 11, "elastic bands": 795}, "in r²SCAN": {"single points": 39, "relaxations": 19, "elastic bands": 26}}, "supercell": [[12.3592, 0.0, 0.0], [6.1796, 11.0889, 0.0], [0.0, 0.0, 24.0]], "top layers of the clean face, in r²SCAN": {"Rh": {"mean Bader charge": -0.87}}, "forms, with energies over each method's lowest": [{"form": 1, "energy, eV": {"r²SCAN": 0.0, "PBEsol": 0.05, "RPBE": 0.01}, "in r²SCAN": {"parts": [{"part": "Si vacancy", "site's depth under the top": 0.0, "neighbours": {"Rh": "1 at 2.16, 1 at 2.34, 1 at 2.40, 1 at 2.57", "Si": "1 at 2.28"}, "neighbours in the perfect cell": {"Rh": "4 at 2.36"}, "neighbours' mean Bader charges": {"Rh": -0.97}}, {"part": "Si adatom", "height over the top": 0.29, "straight beneath": "no atom", "neighbours": {"Rh": "1 at 2.33, 2 at 2.41, 1 at 2.49, 1 at 2.53", "Si": "1 at 2.74"}}, {"part": "Rh adatom", "height over the top": 0.89, "straight beneath": "no atom", "neighbours": {"Si": "1 at 2.24, 1 at 2.33", "Rh": "1 at 2.70, 1 at 2.73"}, "Bader charge": -0.6}], "the parts' distances from each other": [2.28, 3.48, 2.33], "structure": {"elements, in order": "Si24Rh16Si24Rh33", "positions": [[13.1317, 4.5255, 6.5], [13.1317, 1.7532, 8.9638], [2.3174, 3.7912, 9.6893], [3.8623, 4.5255, 6.5], [3.8623, 1.7532, 8.9638], [5.4072, 3.7912, 9.6893], [16.2215, 10.0699, 6.5], [16.2215, 7.2976, 8.9638], [5.4072, 9.3356, 9.6893], [6.9521, 4.5255, 6.5], [6.9521, 1.7532, 8.9638], [8.497, 3.7912, 9.6893], [6.9521, 10.0699, 6.5], [6.9521, 7.2976, 8.9638], [8.497, 9.3356, 9.6893], [10.0419, 4.5255, 6.5], [10.0419, 1.7532, 8.9638], [11.5868, 3.7912, 9.6893], [10.0419, 10.0699, 6.5], [10.0419, 7.2976, 8.9638], [11.5868, 9.3356, 9.6893], [13.1317, 10.0699, 6.5], [13.1317, 7.2976, 8.9638], [14.6766, 9.3356, 9.6893], [2.3174, 2.7837, 7.4292], [2.3174, 0.0115, 8.0346], [5.4072, 2.7837, 7.4292], [5.4072, 0.0115, 8.0346], [5.4072, 8.3281, 7.4292], [5.4072, 5.5559, 8.0346], [8.497, 2.7837, 7.4292], [8.497, 0.0115, 8.0346], [8.497, 8.3281, 7.4292], [8.497, 5.5559, 8.0346], [11.5868, 2.7837, 7.4292], [11.5868, 0.0115, 8.0346], [11.5868, 8.3281, 7.4292], [11.5868, 5.5559, 8.0346], [14.6766, 8.3281, 7.4292], [14.6766, 5.5559, 8.0346], [2.2608, 1.0902, 12.1342], [13.0132, 4.5572, 12.7733], [5.4598, 1.0221, 12.1497], [3.8086, 4.3616, 13.1863], [3.8296, 1.8514, 14.6496], [5.4224, 6.4965, 12.207], [16.3002, 9.9902, 12.8517], [16.3182, 6.806, 14.9849], [8.4978, 0.9631, 12.1816], [7.1187, 4.4529, 12.8015], [7.117, 1.559, 15.2272], [8.4954, 6.6085, 12.1381], [6.9206, 10.0366, 12.8563], [7.085, 7.122, 15.2256], [11.6024, 1.026, 12.127], [10.0255, 4.4883, 12.7658], [10.1129, 1.6378, 15.2893], [11.5392, 6.6424, 12.0821], [9.9934, 10.1196, 12.8591], [9.9072, 7.225, 15.2949], [14.7242, 6.5284, 12.1679], [13.1644, 9.877, 13.0215], [13.0711, 7.5064, 14.7067], [12.7791, 3.8281, 15.4079], [6.9522, 11.0636, 10.6085], [13.1038, 2.7695, 11.1685], [1.9704, 2.8506, 13.8398], [8.4852, 11.1467, 14.2288], [10.0459, 11.0936, 10.6543], [3.8664, 2.7604, 11.2779], [5.7412, 2.7642, 13.7967], [11.6331, 11.1418, 14.321], [3.8893, 5.5108, 10.6828], [16.2624, 8.2607, 11.1725], [5.5411, 8.2452, 13.8102], [5.6769, 5.4449, 14.3629], [13.1414, 11.045, 10.6351], [6.9904, 2.7211, 11.165], [8.603, 2.7575, 13.7691], [14.7705, 11.0574, 14.345], [6.9542, 5.5076, 10.6287], [6.9405, 8.2818, 11.177], [8.3997, 8.3455, 13.7618], [8.6204, 5.5166, 14.3573], [16.2188, 11.0427, 10.6324], [10.0242, 2.7276, 11.1367], [11.4618, 2.8536, 13.6369], [17.7061, 11.1214, 14.2437], [10.0176, 5.5292, 10.5935], [10.0007, 8.3266, 11.168], [11.2398, 8.3662, 13.7601], [11.4612, 5.6332, 14.3065], [13.1387, 5.5449, 10.6232], [13.1562, 8.2862, 11.2448], [15.012, 8.2433, 13.7833], [14.3696, 5.5613, 14.4753], [10.5283, 3.7217, 16.0128]]}}}, {"form": 2, "energy, eV": {"r²SCAN": 0.01, "PBEsol": 0.02, "RPBE": 0.03}, "in r²SCAN": {"parts": [{"part": "Rh on Si's site", "site's depth under the top": 0.0}, {"part": "Si adatom", "straight beneath": "no atom", "neighbours": {"Rh": "1 at 2.23, 1 at 2.40, 1 at 2.43, 1 at 2.45, 1 at 2.49", "Si": "1 at 2.62"}}], "the parts' distances from each other, from an antisite's lattice site": [2.4], "other atoms far off any site, with that distance": [["Rh", 0.82], ["Si"]], "its vibrations' entropy over form 1's, in k": 1.4, "its share of these defects at 300 °C": 0.61}}, {"form": 3, "energy, eV": {"r²SCAN": 0.02, "PBEsol": 0.0, "RPBE": 0.08}, "in r²SCAN": {"parts": [{"part": "Si vacancy", "site's depth under the top": 0.0}, {"part": "Si adatom", "straight beneath": "no atom", "neighbours": {"Rh": "2 at 2.37, 1 at 2.39, 1 at 2.50", "Si": "1 at 2.65"}}, {"part": "Rh adatom", "height over the top": 0.37, "straight beneath": "no atom", "neighbours": {"Si": "1 at 2.27, 1 at 2.47, 1 at 2.81", "Rh": "2 at 2.69, 1 at 2.71, 1 at 2.78"}}], "the parts' distances from each other": [2.33, 3.9, 3.2], "other atoms far off any site, with that distance": [["Si", 0.63]], "its vibrations' entropy over form 1's, in k": -0.9, "its share of these defects at 300 °C": 0.06}}, {"form": 4, "energy, eV": {"r²SCAN": 0.06, "RPBE": 0.0}, "in r²SCAN": {"parts": [{"part": "Si vacancy", "site's depth under the top": 0.0}, {"part": "Si adatom", "height over the top": 0.31, "straight beneath": "no atom", "neighbours": {"Rh": "1 at 2.40, 2 at 2.45, 2 at 2.46", "Si": "1 at 2.78"}}, {"part": "Rh adatom", "height over the top": 1.53, "straight beneath": "no atom", "neighbours": {"Si": "1 at 2.21, 1 at 2.42, 1 at 2.47", "Rh": "1 at 2.61"}}], "the parts' distances from each other": [2.43, 4.77, 2.47], "its vibrations' entropy over form 1's, in k": 0.7, "its share of these defects at 300 °C": 0.13}}, {"form": 5, "energy, eV": {"r²SCAN": 0.24, "RPBE": 0.25}, "in r²SCAN": {"parts": [{"part": "Rh adatom", "height over the top": 0.32, "straight beneath": "Si, 2.4 down", "neighbours": {"Si": "1 at 2.27, 1 at 2.44, 1 at 2.74", "Rh": "1 at 2.64, 1 at 2.66, 1 at 2.74, 1 at 2.75"}}]}}, {"form": 6, "energy, eV": {"r²SCAN": 0.32, "PBEsol": 0.39, "RPBE": 0.27}, "in r²SCAN": {"parts": [{"part": "Rh adatom", "height over the top": 1.07, "straight beneath": "Rh, 2.6 down", "neighbours": {"Si": "2 at 2.25", "Rh": "1 at 2.64, 1 at 2.93"}}]}}, {"form": 7, "energy, eV": {"r²SCAN": 0.35, "PBEsol": 0.42, "RPBE": 0.29}, "in r²SCAN": {"parts": [{"part": "Rh adatom", "height over the top": 1.09, "straight beneath": "no atom", "neighbours": {"Si": "2 at 2.25", "Rh": "1 at 2.67, 1 at 2.91"}}]}}, {"form": 8, "energy, eV": {"r²SCAN": 0.37, "RPBE": 0.38}, "in r²SCAN": {"parts": [{"part": "Rh adatom", "height over the top": 0.33, "straight beneath": "no atom", "neighbours": {"Si": "1 at 2.27, 1 at 2.46, 1 at 2.86", "Rh": "2 at 2.66, 2 at 2.73"}}]}}, {"form": 9, "energy, eV": {"r²SCAN": 0.53, "PBEsol": 0.66, "RPBE": 0.34}, "in r²SCAN": {"parts": [{"part": "Rh adatom", "height over the top": 1.73, "straight beneath": "Si, 4.8 down", "neighbours": {"Si": "2 at 2.20", "Rh": "1 at 2.76"}}], "other atoms far off any site, with that distance": [["Si", 0.6]]}}, {"form": 10, "energy, eV": {"r²SCAN": 0.59, "PBEsol": 0.72, "RPBE": 0.4}, "in r²SCAN": {"parts": [{"part": "Rh adatom", "height over the top": 1.69, "straight beneath": "Si, 4.7 down", "neighbours": {"Si": "2 at 2.20", "Rh": "1 at 2.76"}}], "other atoms far off any site, with that distance": [["Si"]]}}, {"form": 11, "energy, eV": {"r²SCAN": 0.64, "PBEsol": 0.77, "RPBE": 0.44}, "in r²SCAN": {"parts": [{"part": "Rh adatom", "height over the top": 1.71, "straight beneath": "Si, 4.7 down", "neighbours": {"Si": "2 at 2.20", "Rh": "1 at 2.76"}}], "other atoms far off any site, with that distance": [["Si", 0.6]]}}], "hops, with energies likewise": [{"hop": 1, "from form": 3, "to form": 1, "moves": ["Rh goes 0.74 Å", "Si goes 0.6 Å"], "saddle, eV": {"RPBE": 0.23}}, {"hop": 2, "from form": 8, "to form": 5, "moves": ["Si goes 0.61 Å"], "saddle, eV": {"r²SCAN": 0.39, "PBEsol": 0.28, "RPBE": 0.4}}, {"hop": 3, "from form": 6, "to form": 7, "moves": ["Rh goes 0.67 Å", "Si goes 0.65 Å", "Si goes 0.62 Å", "Si goes 0.58 Å", "Rh goes 0.49 Å"], "saddle, eV": {"r²SCAN": 0.44, "PBEsol": 0.51, "RPBE": 0.38}}, {"hop": 4, "from form": 6, "to form": 6, "moves": ["Rh goes 0.66 Å", "Si goes 0.62 Å", "Si goes 0.62 Å", "Si goes 0.59 Å", "Si goes 0.59 Å"], "saddle, eV": {"r²SCAN": 0.49, "PBEsol": 0.56, "RPBE": 0.44}}, {"hop": 5, "from form": 1, "to form": 2, "moves": ["Rh goes 2.99 Å, from off the sites to Si's site"], "saddle, eV": {"r²SCAN": 0.53, "RPBE": 0.43}, "r²SCAN Vineyard prefactor from form 1, THz": 2.0, "note": "To within 0.15 Å, its saddle is also that of hop 6, and they share its rate in the diffusion."}, {"hop": 6, "from form": 2, "to form": 1, "moves": ["Rh goes 3.47 Å, from Si's site to off the sites"], "saddle, eV": {"r²SCAN": 0.53, "RPBE": 0.43}, "r²SCAN Vineyard prefactor from form 1, THz": 2.0, "note": "To within 0.15 Å, its saddle is also that of hop 5, and they share its rate in the diffusion."}, {"hop": 7, "from form": 6, "to form": 10, "moves": ["Rh goes 2.21 Å"], "saddle, eV": {"r²SCAN": 0.65, "PBEsol": 0.79, "RPBE": 0.47}}, {"hop": 8, "from form": 11, "to form": 9, "moves": ["Si goes 0.63 Å", "Rh goes 0.46 Å"], "saddle, eV": {"r²SCAN": 0.68, "PBEsol": 0.81, "RPBE": 0.48}}, {"hop": 9, "from form": 1, "to form": 7, "moves": ["Si goes 2.02 Å, from off the sites to Si's site", "Rh goes 1.08 Å"], "saddle, eV": {"r²SCAN": 0.7, "PBEsol": 0.73, "RPBE": 0.63}, "r²SCAN Vineyard prefactor from form 1, THz": 20.0}, {"hop": 10, "from form": 1, "to form": 6, "moves": ["Si goes 2.06 Å, from off the sites to Si's site", "Rh goes 1.12 Å"], "saddle, eV": {"r²SCAN": 0.7, "PBEsol": 0.76}, "r²SCAN Vineyard prefactor from form 1, THz": 22.0}, {"hop": 11, "from form": 9, "to form": 7, "moves": ["Rh goes 2.41 Å"], "saddle, eV": {"r²SCAN": 0.71, "RPBE": 0.51}}, {"hop": 12, "from form": 6, "to form": 5, "moves": ["Rh goes 1.94 Å"], "saddle, eV": {"r²SCAN": 0.94, "PBEsol": 0.9, "RPBE": 0.84}, "r²SCAN Vineyard prefactor from form 1, THz": 46.0}, {"hop": 13, "from form": 10, "to form": 4, "moves": ["Si goes 2.4 Å, from Si's site to off the sites"], "saddle, eV": {"r²SCAN": 1.18, "PBEsol": 1.39, "RPBE": 0.96}, "r²SCAN Vineyard prefactor from form 1, THz": 17.0}, {"hop": 14, "from form": 4, "to form": 1, "moves": ["Rh goes 2.74 Å"], "saddle, eV": {"r²SCAN": 1.49, "PBEsol": 1.52, "RPBE": 1.32}, "r²SCAN Vineyard prefactor from form 1, THz": 54.0}, {"hop": 15, "from form": 4, "to form": 8, "moves": ["Rh goes 2.59 Å", "Si goes 2.28 Å, from off the sites to Si's site"], "saddle, eV": {"r²SCAN": 1.58, "PBEsol": 1.63, "RPBE": 1.42}, "r²SCAN Vineyard prefactor from form 1, THz": 20.0}], "directions": {"along [010]": {"the hops in one period of r²SCAN's route, each in some orientation and sense": [10, 4, 10, 5, 6], "limiting hop": {"r²SCAN": 10, "PBEsol": 5, "RPBE": 10}, "migration barrier, eV": {"r²SCAN": 0.7}, "each method's limiting saddle over the plain Rh adatom on (001), eV": {"r²SCAN": 0.45, "RPBE": 0.37}, "activation energy, with its formation, eV": {"r²SCAN": 0.9, "PBEsol": 1.0, "spread": "0.09 eV, or 10% of their mean size"}, "limiting saddle, in r²SCAN": {"moving atoms": [{"element": "Si", "off the straight line": 0.41, "neighbours": {"Rh": "1 at 2.28, 1 at 2.32, 1 at 2.35", "Si": "1 at 2.71"}, "Bader charge": 0.87}, {"element": "Rh", "neighbours": {"Si": "1 at 2.22, 1 at 2.28", "Rh": "1 at 2.73, 1 at 2.75"}, "Bader charge": -0.8}], "structure": {"elements, in order": "Si24Rh16Si24Rh33", "positions": [[13.1317, 4.5255, 6.5], [13.1317, 1.7532, 8.9638], [2.3174, 3.7912, 9.6893], [3.8623, 4.5255, 6.5], [3.8623, 1.7532, 8.9638], [5.4072, 3.7912, 9.6893], [16.2215, 10.0699, 6.5], [16.2215, 7.2976, 8.9638], [5.4072, 9.3356, 9.6893], [6.9521, 4.5255, 6.5], [6.9521, 1.7532, 8.9638], [8.497, 3.7912, 9.6893], [6.9521, 10.0699, 6.5], [6.9521, 7.2976, 8.9638], [8.497, 9.3356, 9.6893], [10.0419, 4.5255, 6.5], [10.0419, 1.7532, 8.9638], [11.5868, 3.7912, 9.6893], [10.0419, 10.0699, 6.5], [10.0419, 7.2976, 8.9638], [11.5868, 9.3356, 9.6893], [13.1317, 10.0699, 6.5], [13.1317, 7.2976, 8.9638], [14.6766, 9.3356, 9.6893], [2.3174, 2.7837, 7.4292], [2.3174, 0.0115, 8.0346], [5.4072, 2.7837, 7.4292], [5.4072, 0.0115, 8.0346], [5.4072, 8.3281, 7.4292], [5.4072, 5.5559, 8.0346], [8.497, 2.7837, 7.4292], [8.497, 0.0115, 8.0346], [8.497, 8.3281, 7.4292], [8.497, 5.5559, 8.0346], [11.5868, 2.7837, 7.4292], [11.5868, 0.0115, 8.0346], [11.5868, 8.3281, 7.4292], [11.5868, 5.5559, 8.0346], [14.6766, 8.3281, 7.4292], [14.6766, 5.5559, 8.0346], [2.282, 1.0848, 12.1406], [13.0133, 4.5056, 12.8137], [5.4434, 1.0812, 12.128], [3.7979, 4.2658, 13.1949], [3.8309, 1.905, 14.638], [5.4227, 6.5342, 12.1657], [16.269, 9.9033, 13.0208], [16.2223, 7.2404, 14.5575], [8.5278, 0.9765, 12.1693], [7.0819, 4.5153, 12.8456], [7.1067, 1.6403, 15.231], [8.5165, 6.6066, 12.1436], [7.0178, 10.0513, 12.8377], [7.1442, 7.1291, 15.1959], [11.5808, 0.9622, 12.1191], [10.0076, 4.5016, 12.7585], [10.0552, 1.5448, 15.2218], [11.5685, 6.5981, 12.125], [10.0715, 10.0807, 12.8732], [10.0595, 7.1886, 15.2601], [14.6544, 6.5418, 12.1591], [13.0874, 10.0534, 12.8527], [12.9301, 7.1786, 15.2224], [12.5503, 2.561, 15.5495], [6.9648, 11.0527, 10.6138], [13.1165, 2.7417, 11.1682], [1.8746, 2.7776, 13.9244], [8.5381, 11.1356, 14.2378], [10.048, 11.1, 10.6535], [3.8507, 2.7717, 11.2728], [5.7314, 2.8215, 13.782], [11.6363, 11.1999, 14.3251], [3.8585, 5.5364, 10.6758], [16.2315, 8.2777, 11.2582], [5.7342, 8.3021, 13.7916], [5.5274, 5.563, 14.3401], [13.1398, 11.058, 10.6301], [6.9883, 2.7465, 11.1679], [8.5916, 2.7643, 13.7408], [14.691, 11.0555, 14.3475], [6.9587, 5.5201, 10.6405], [6.9711, 8.2875, 11.1718], [8.6116, 8.3327, 13.7727], [8.6255, 5.5231, 14.3839], [16.2157, 11.0363, 10.6391], [10.0075, 2.7294, 11.1092], [11.4108, 2.7992, 13.5472], [17.8265, 11.1359, 14.3009], [10.0352, 5.5338, 10.5978], [10.0425, 8.3216, 11.173], [11.4828, 8.3434, 13.7518], [11.4973, 5.5336, 14.3614], [13.1285, 5.5173, 10.6198], [13.113, 8.2874, 11.1756], [14.3669, 8.2954, 13.8046], [14.5015, 5.5636, 14.34], [10.558, 3.5535, 16.0287]]}}}, "across [010]": {"the hops in one period of r²SCAN's route, each in some orientation and sense": [14, 10, 7, 13], "limiting hop": {"r²SCAN": 14, "PBEsol": 14, "RPBE": 14}, "migration barrier, eV": {"r²SCAN": 1.49, "PBEsol": 1.52, "RPBE": 1.32, "spread": "0.20 eV, or 14% of their mean size"}, "each method's limiting saddle over the plain Rh adatom on (001), eV": {"r²SCAN": 1.25, "PBEsol": 1.4, "RPBE": 1.07}, "limiting saddle, in r²SCAN": {"moving atoms": [{"element": "Rh", "off the straight line": 0.44, "neighbours": {"Si": "1 at 2.36, 1 at 2.42", "Rh": "1 at 2.55, 1 at 3.02"}, "Bader charge": -0.36}], "structure": {"elements, in order": "Si24Rh16Si24Rh33", "positions": [[13.1317, 4.5255, 6.5], [13.1317, 1.7532, 8.9638], [2.3174, 3.7912, 9.6893], [3.8623, 4.5255, 6.5], [3.8623, 1.7532, 8.9638], [5.4072, 3.7912, 9.6893], [16.2215, 10.0699, 6.5], [16.2215, 7.2976, 8.9638], [5.4072, 9.3356, 9.6893], [6.9521, 4.5255, 6.5], [6.9521, 1.7532, 8.9638], [8.497, 3.7912, 9.6893], [6.9521, 10.0699, 6.5], [6.9521, 7.2976, 8.9638], [8.497, 9.3356, 9.6893], [10.0419, 4.5255, 6.5], [10.0419, 1.7532, 8.9638], [11.5868, 3.7912, 9.6893], [10.0419, 10.0699, 6.5], [10.0419, 7.2976, 8.9638], [11.5868, 9.3356, 9.6893], [13.1317, 10.0699, 6.5], [13.1317, 7.2976, 8.9638], [14.6766, 9.3356, 9.6893], [2.3174, 2.7837, 7.4292], [2.3174, 0.0115, 8.0346], [5.4072, 2.7837, 7.4292], [5.4072, 0.0115, 8.0346], [5.4072, 8.3281, 7.4292], [5.4072, 5.5559, 8.0346], [8.497, 2.7837, 7.4292], [8.497, 0.0115, 8.0346], [8.497, 8.3281, 7.4292], [8.497, 5.5559, 8.0346], [11.5868, 2.7837, 7.4292], [11.5868, 0.0115, 8.0346], [11.5868, 8.3281, 7.4292], [11.5868, 5.5559, 8.0346], [14.6766, 8.3281, 7.4292], [14.6766, 5.5559, 8.0346], [2.3032, 1.0323, 12.2103], [13.1988, 4.539, 12.6945], [5.3996, 0.9866, 12.1474], [3.9065, 4.4389, 12.7208], [3.9194, 1.5832, 15.2117], [5.3833, 6.6126, 12.1639], [16.202, 10.0733, 12.8748], [16.0671, 7.063, 15.4414], [8.4735, 1.0717, 12.1236], [6.7945, 4.5067, 12.8401], [6.8398, 1.6291, 15.2538], [8.4914, 6.5181, 12.2007], [6.9339, 10.0099, 12.9206], [6.7865, 7.0897, 15.0909], [11.6512, 1.068, 12.1654], [10.1446, 4.3255, 13.1821], [10.0985, 1.9, 14.6635], [11.5777, 6.5512, 12.1543], [10.0552, 9.9607, 12.9131], [10.0724, 6.9363, 14.8297], [14.6832, 6.6203, 11.9852], [13.1634, 10.0219, 12.8486], [13.3509, 7.2721, 15.2611], [13.5247, 3.9692, 15.4536], [6.9697, 11.052, 10.6442], [13.178, 2.737, 11.1753], [3.0717, 4.9518, 16.4432], [8.5762, 11.0761, 14.2687], [10.0154, 11.0353, 10.6463], [3.8467, 2.7005, 11.1585], [5.363, 2.7506, 13.7353], [11.623, 11.0576, 14.3188], [3.9107, 5.5186, 10.5595], [16.2411, 8.3204, 11.1866], [5.2776, 8.3239, 13.85], [5.1865, 5.5315, 14.3716], [13.1311, 11.0552, 10.6184], [6.9161, 2.7468, 11.161], [8.1999, 2.8098, 13.7774], [14.6303, 11.181, 14.3074], [6.9549, 5.5254, 10.6475], [6.9466, 8.2876, 11.2174], [8.3967, 8.2514, 13.8535], [8.3298, 5.4788, 14.37], [16.2413, 11.0946, 10.6563], [10.0673, 2.765, 11.27], [12.0025, 2.8431, 13.8484], [17.7094, 11.1232, 14.2484], [10.0227, 5.5228, 10.6857], [10.0234, 8.268, 11.2226], [11.6993, 8.2758, 13.8167], [11.9193, 5.5704, 14.4424], [13.0842, 5.5152, 10.545], [13.1217, 8.289, 11.1876], [14.7273, 8.3658, 13.7545], [14.7479, 5.5849, 14.0731], [14.8833, 2.842, 13.8535]]}}}}, "in a cell of 72 sites, which isn't used": {"effective formation energy, eV": {"PBEsol": 0.42, "RPBE": 0.1}, "migration barrier, eV": {"along [010]": {"r²SCAN": 0.7, "PBEsol": 0.76, "RPBE": 0.65}, "across [010]": {"PBEsol": 1.31, "RPBE": 1.3}}}, "in a cell of 144 sites, which isn't used": {"effective formation energy, eV": {"PBEsol": 0.02, "RPBE": -0.09}, "migration barrier, eV": {"along [010]": {"PBEsol": 0.8, "RPBE": 0.76}}}, "for reference, copper's adatom on (111), calculated alike": {"migration barrier, eV": {"r²SCAN": 0.05, "PBEsol": 0.05, "RPBE": 0.05}, "activation energy, with its formation, eV": {"r²SCAN": 0.94, "PBEsol": 0.99, "RPBE": 0.75}}, "doubts": ["In r²SCAN the Rh vacancy on (001) forms for under 0.15 eV, so in equilibrium this face wouldn't stay as it was cut.", "In r²SCAN the Si vacancy on (001) forms for under 0.15 eV, so in equilibrium this face wouldn't stay as it was cut.", "Some of these results are doubtful; see the notes after them."], "notes_on_the_results": {"doubts": ["Its lowest form, or one on its route, disturbs atoms half a cell apart, and so feels its own image. A larger cell could change its energies by more than in our tests. ", "A repeat in a wider cell, of 144 sites, isn't used, since it lacks a barrier, in some direction or method, that this one has.", "From r²SCAN with 144 sites to r²SCAN with the 96 that are used, its effective formation energy goes from -0.12 to 0.21 eV and its barrier along [010] goes from 0.85 to 0.70 eV. That may come from the cell, or from a form or route that one search missed.", "In r²SCAN the Si adatom on (001) forms for under 0.15 eV, so in equilibrium this face wouldn't stay as it was cut."]}, "run_times": ["r²SCAN relaxation of the crystal, and its stresses in each functional, in the DFT code (8 atoms): 112 s on 16 vCPUs (AMD EPYC).", "r²SCAN relaxation of the clean face in the DFT code (12 atoms): 10 s on 16 vCPUs (AMD EPYC).", "r²SCAN relaxation, 8 runs (72 to 97 atoms): 39 to 253 s each on 16 vCPUs (AMD EPYC, Intel Xeon, Intel Xeon 6975P-C).", "r²SCAN single point, with a search for lower electronic states, in the DFT code, 28 runs (72 to 145 atoms): 22 to 91 s each on one H100.", "PBEsol single point, with a search for lower electronic states, in the DFT code, 28 runs (72 to 145 atoms): 14 to 36 s each on one H100.", "RPBE single point, with a search for lower electronic states, in the DFT code, 28 runs (72 to 145 atoms): 15 to 39 s each on one H100.", "r²SCAN vibrations in the DFT code, 3 runs (72 to 144 atoms): 47 to 87 s each on one H100.", "search for forms and paths on a learned potential, 3 runs (73 to 145 atoms): 3,444 to 16,883 s each on 16 vCPUs (AMD EPYC).", "r²SCAN single points on proposed structures in the DFT code, 7 runs (73 atoms): 90 to 291 s each on 16 vCPUs (AMD EPYC, AMD EPYC 9R45, Intel Xeon, Intel Xeon 6975P-C).", "r²SCAN relaxation, 37 runs (73 to 145 atoms): 9 to 24 s each on one H100.", "r²SCAN climbing-image elastic band in the DFT code, 46 runs (73 to 145 atoms): 27 to 91 s each on one H100.", "r²SCAN single point, with a search for lower electronic states, in the DFT code, 35 runs (73 to 97 atoms): 217 to 2,149 s each on 16 vCPUs (AMD EPYC, AMD EPYC 9755, AMD EPYC 9R45, Intel Xeon, Intel Xeon 6975P-C, Intel Xeon Platinum 8488C).", "PBEsol single point, with a search for lower electronic states, in the DFT code, 35 runs (73 to 97 atoms): 69 to 803 s each on 16 vCPUs (AMD EPYC, AMD EPYC 9755, AMD EPYC 9R45, Intel Xeon, Intel Xeon 6975P-C, Intel Xeon Platinum 8259CL).", "RPBE single point, with a search for lower electronic states, in the DFT code, 35 runs (73 to 97 atoms): 85 to 1,060 s each on 16 vCPUs (AMD EPYC, AMD EPYC 9755, Intel Xeon, Intel Xeon 6975P-C, Intel Xeon Platinum 8488C).", "r²SCAN vibrations, for some of the atoms, in the DFT code, 39 runs (73 to 145 atoms): 105 to 238 s each on one H100.", "r²SCAN vibrations, for some of the atoms, in the DFT code, 6 runs (73 atoms): 2,583 to 8,091 s each on 16 vCPUs (AMD EPYC, AMD EPYC 9755, Intel Xeon, Intel Xeon 6975P-C).", "r²SCAN single points on proposed structures in the DFT code, 13 runs (97 to 145 atoms): 13 to 33 s each on one H100.", "r²SCAN climbing-image elastic band in the DFT code, 10 runs (97 atoms): 292 to 1,011 s each on 16 vCPUs (AMD EPYC, Intel Xeon).", "search for forms and paths on a learned potential, 2 runs (97 atoms): 2,896 to 3,194 s each on 32 vCPUs (AMD EPYC)."]}